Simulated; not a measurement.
{"formula": "NdPdZn", "space_group": "P-62m", "property": "orbital make-up of the electronic states", "method": {"name": "r²SCAN, with Löwdin's projections of the states", "program": "our DFT code", "known_error": "In our tests on 61 crystals, our DFT code and VASP agreed within 0.05 eV on a centre and 1 point on a share nine times in ten, but another choice of orbitals often changes a share by 10 to 60% of itself, and typically moves a centre by 0.1 eV, or by 0.3 for an early metal's d and 0.7 for a metal's p."}, "notes": ["Our DFT code projects the states on free atoms' orbitals, made orthogonal by Löwdin's method, and our own script averages over energy, so counts and shares are approximate.", "A shell's centre is the mean energy of the middle 80% of its filled states, over all its element's atoms, and its marks are the means around their 10% and 90% points. Its count includes its share of the bonds, so a formally empty shell has one too.", "In our tests against measurement (in arXiv:1505.05245 and arXiv:2007.11150), r²SCAN put the d states of Zn and Cd 1.6 to 3.2 eV too high.", "Energies are from the Fermi level, and states are counted down to −12 eV, or −17 for Nd 5d and Zn 3d. A shell may have gaps between its marks, so its centre is a mean and needn't be a level. Weight in a distant band can pull a mark far out, and the centre too.", "Densities of states are of both spins, and are converged to about 5%, except beside narrow peaks and in dips. Those at the Fermi level are averaged over about 0.1 eV, so beside a steep edge they take in its tail.", "The rest of the states lies in shells that aren't named, such as most elements' outer s, or in no orbital, as between the atoms. Most metals' empty p shells aren't projected on, so their neighbours' counts and shares take in part of that weight.", "The d shell of Nd is wide enough to take in part of the neighbours' states, so its weight in the filled states and at the Fermi level can be too high.", "The remaining notes are on the crystal's structure and ground state.", "A real form can lie above another if it is made at high pressure or temperature. DFT can also misrank two forms, as r²SCAN puts rutile above anatase, and hcp Co above bcc.", "Nd is calculated as trivalent, with its 4f electrons held in the core, so their moment and levels are left out. Its PAW file is pslibrary's, regenerated with an added f projector that was set by agreement with VASP."], "caution": "The crystal's structure or ground state is in some doubt; see the notes after the results.", "values": {"filled_shells": {"Nd 5d": {"electrons_per_atom": 2.4, "centre_eV": -2.27, "lower_mark_eV": -4.9, "upper_mark_eV": -0.2}, "Pd 4d": {"electrons_per_atom": 9.4, "centre_eV": -3.44, "lower_mark_eV": -4.3, "upper_mark_eV": -2.7}, "Zn 3d": {"electrons_per_atom": 10.0, "centre_eV": -7.25, "lower_mark_eV": -7.4, "upper_mark_eV": -7.1}}, "states_at_the_fermi_level_per_eV_per_atom": 0.63, "mean_states_per_eV_per_atom_in_ranges_from_the_fermi_level": {"−1.5 to 0 eV": 0.44, "−0.3 to 0 eV": 0.6, "0 to 0.3 eV": 0.6, "0 to 1.5 eV": 0.66}, "shares_at_the_fermi_level_percent": {"Nd 5d": 54, "Pd 4d": 8, "the rest": 38}, "states_at_the_fermi_level_per_eV_per_atom_of_its_element": {"Nd 5d": 1.03, "Pd 4d": 0.15, "Zn 3d": 0.007}}, "structure": {"cell": {"a": 7.394, "c": 3.961}, "sites": [["Nd", "3f", 0.4094, 0, 0], ["Pd", "1a", 0, 0, 0], ["Pd", "2d", "1/3", "2/3", 0.5], ["Zn", "3g", 0.76, 0, 0.5]], "relaxed_in": "r²SCAN", "starting_structure": "a calculated one from the Materials Project"}, "ground_state": {"method": "r²SCAN", "program": "our DFT code", "energy_above_hull_meV_per_atom": 12, "magnetic_order_without_4f_moments": "none"}, "notes_on_the_results": {"notes": ["Within 1.5 eV of the Fermi level the density of states, per eV and atom and averaged over about 0.1 eV, is highest (0.81) at +0.50 eV. It stays above half of that from −0.62 to +1.48 eV. Within 1.5 eV of the Fermi level it is lowest (0.19) at −0.95 eV.", "The remaining notes are on the crystal's structure and ground state.", "The crystal lies 12 meV per atom above another structure of this formula, one built by analogy with a form of CePdZn, in space group Pnma."]}, "run_times": {"this_property": ["Our DFT code, r²SCAN single point with density of states (9 atoms, 324 k-points, 1,700-point k-mesh for the density of states): 30 s on 16 vCPUs (AMD EPYC)."]}}